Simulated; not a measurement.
{"formula": "TaMnIrPt", "space_group": "Pmmm", "property": "Mössbauer parameters", "of": {"nucleus": "193Ir"}, "method": {"name": "r²SCAN", "program": "dft", "known_error": "These runs use the DFT code's usual PAW data, as the ground state did."}, "notes": ["The hyperfine field rests on the calculated magnetic order, leaves out its orbital and dipolar parts, which can be as large, and isn't given as a value. It has hardly been tested at this nucleus, and may be several times off.", "Spin–orbit coupling is left out, which can move the gradients at and beside Ta, Ir and Pt. In our tests it moved some heavy elements' by next to nothing, and Bi's in Bi₂Se₃ by over half.", "The gradients are those of the magnetic state, whose order, uneven filling of the orbitals or slight distortion can give a site a gradient or an asymmetry that the structure's symmetry forbids.", "The remaining notes are on the crystal's structure and ground state.", "r²SCAN can give a metal moments that are too large, or that the real one lacks, and can choose the wrong order."], "values": {"sites": {"Ir": {"isomer_shift_mm_per_s": 0.63, "quadrupole_splitting_mm_per_s": -0.46, "Vzz_1e21_V_per_m2": -2.87, "asymmetry": 0.43, "Vzz_axis": "along c", "contact_hyperfine_field_T": null}}}, "structure": {"cell": {"a": 3.879, "b": 3.816, "c": 4.036}, "sites": [["Ta", "1a", 0, 0, 0], ["Mn", "1d", 0.5, 0, 0.5], ["Ir", "1f", 0.5, 0.5, 0], ["Pt", "1g", 0, 0.5, 0.5]], "relaxed_in": "r²SCAN", "starting_structure": "a calculated one from the Alexandria database"}, "ground_state": {"method": "r²SCAN", "program": "dft", "energy_above_hull_meV_per_atom": 91, "magnetic_order": "ferromagnetic"}, "notes_on_the_results": {"notes": ["The parameters are for atoms at rest. Velocities are for the γ ray of 73 keV. The splitting has the sign of eQVzz, for the ground level's tabulated quadrupole moment Q of +751 mb (Stone, IAEA, INDC(NDS)-0833, 2021).", "At Ir the calculation gives a contact hyperfine field of −88.1 T, counted as positive along the crystal's net spin moment.", "By Löwdin's projections in the DFT code, Ir's d orbitals hold 8.03 electrons, and dxy + dx²−y² − (dxz + dyz)/2 − dz² is −0.02, with z along the axis of Vzz. These counts move charge from anions to cations, so they compare only between sites with like neighbours, and to about 0.03 electron. A positive imbalance makes Vzz more positive, but uneven p orbitals, which aren't counted, often outweigh it.", "The isomer shift is against Ir metal, from the density at the nucleus by a straight line that is fitted to the measured shifts of 7 sites. So few sites make the known error itself unsure, and five of them are complex ions, which we calculated in salts of our own choice."]}, "run_times": {"this_property": ["r²SCAN single point with electric field gradients (4 atoms, 16,758 k-points, spin-polarised): 2.4 min on 16 vCPUs (Intel Xeon).", "r²SCAN single point with electric field gradients on a coarser k-mesh as a check (4 atoms, 6,300 k-points, spin-polarised): 40 s on 16 vCPUs (Intel Xeon).", "r²SCAN single point (4 atoms, 3,456 k-points, spin-polarised): 37 s on 16 vCPUs (AMD EPYC).", "Together these used 58 vCPU-minutes."]}}